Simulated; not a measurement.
{"formula": "AgSc5Te8", "space_group": "F-43m", "property": "refractive index and optical absorption", "method": {"name": "r²SCAN+rVV10 by independent particles, moved to HSE06's gap, without excitons, local fields, phonons or spin–orbit coupling", "program": "dft", "known_error": "In our tests on 54 crystals with direct gaps over 1.2 eV, it missed the refractive index measured below the gap by 3% on average, while Abbe numbers were about a quarter too high, and absorption near the edge was often only half the measured."}, "notes": ["If p, d or f levels of Te form a band edge, spin–orbit coupling mixes them, which can brighten a weak or forbidden transition, though not one that parity forbids.", "The onsets share the error of HSE06's gap. In our tests on 80 compounds of Cu or Ag, HSE06 missed the measured gap by 0.35 eV on average, and was usually too narrow.", "The remaining notes are on the crystal's structure and ground state.", "r²SCAN+rVV10 puts Cu's and Ag's filled d levels too high, so such a compound's gap is typically 0.6 to 1.1 eV too narrow, and can close.", "With spin–orbit coupling a gap in r²SCAN+rVV10 is usually too narrow, so it needn't be nearer the real one than the gap without."], "caution": "Some of these results are doubtful; see the notes after them.", "values": {"refractive_index_at_long_wavelengths": 2.99, "electronic_permittivity": 8.92, "refractive_index_at_589_nm": 3.93, "abbe_number": null, "onset_of_direct_absorption_at_1_per_μm_eV": 2.03, "onset_above_band_gap_eV": 0.62, "onset_of_direct_absorption_at_10_per_μm_eV": 2.24, "direct_absorption_at_589_nm_per_μm": 1.4, "efficiency_of_an_ideal_solar_cell_0.5_μm_thick_by_direct_absorption_percent": 19.3}, "structure": {"cell": {"a": 12.068}, "sites": [["Ag", "4a", 0, 0, 0], ["Sc", "4c", 0.25, 0.25, 0.25], ["Sc", "16e", 0.6305, 0.6305, 0.6305], ["Te", "16e", 0.3831, 0.3831, 0.3831], ["Te", "16e", 0.8686, 0.8686, 0.8686]], "relaxed_in": "r²SCAN+rVV10", "starting_structure": "a calculated one from the Alexandria database"}, "ground_state": {"method": "r²SCAN+rVV10", "program": "dft", "energy_above_hull_meV_per_atom": 65, "magnetic_order": "none"}, "notes_on_the_results": {"notes": ["Every transition is moved up by 0.44 eV, which makes the least direct gap 1.41 eV, as in HSE06. That is also its band gap.", "The transition across r²SCAN+rVV10's least direct gap, at Γ, is weak: its Kane energy 2|p|²/m is 0.09 eV, as a mean over polarisations. That is summed over the 3 transitions within about 0.03 eV of the lowest. The first transition at that point whose mean Kane energy is 1 eV or more lies 0.79 eV higher.", "Direct absorption that is under 1 per μm, but can still matter in a thick piece, begins at the least direct gap of 1.41 eV.", "Up to 8 eV, the mean ε₂, smoothed by 0.1 eV, has peaks of 15 at 2.7 eV and 11 at 4.6 eV.", "Light of 589 nm lies above the direct gap, so the index there is the real part of a complex one, which we haven't tested and which can change fast with the wavelength. The index rises by 0.7209 from 656 to 486 nm, for an Abbe number of 4.1, which doesn't count, since the crystal absorbs at or near those wavelengths.", "Sunlight (AM1.5G) offers 32.3 mA/cm² above the band gap of 1.41 eV, of which a film 500 nm thick on a mirror, with no reflection at its front, absorbs 19.0. With only the radiative loss of a perfect absorber with that gap, a film's efficiency would be 19.3%.", "Spin–orbit coupling, which is left out, narrows the least direct gap by 0.24 eV, and may move the onsets by as much. The absorption at 589 nm could then be much stronger."]}, "run_times": {"this_property": ["HSE06 single point, 2 runs (14 atoms, 4×4×4 k-mesh): 43 to 48 s each on 16 vCPUs (AMD EPYC).", "r²SCAN+rVV10 single point with independent-particle optics (14 atoms, 4×4×4 k-mesh, 203 bands, k·p interpolation between the k-points): 66 s on 4 vCPUs (AMD EPYC).", "r²SCAN+rVV10 single point with independent-particle optics (14 atoms, 4×4×4 k-mesh, 1 k-point for the optics, 48 empty bands): 44 s on 4 vCPUs (AMD EPYC).", "Together these used 32 vCPU-minutes."]}}